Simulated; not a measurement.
{"formula": "Cs2MgHF3", "space_group": "Immm", "property": "effective masses", "method": {"name": "r²SCAN without spin–orbit coupling or phonons, as the bare bands' conductivity masses, averaged over each edge's carriers at 300 K", "program": "The DFT code and BoltzTraP2 26.3.1", "known_error": "In our tests against HSE06 with spin–orbit coupling, r²SCAN's mean masses were 8% off for the electrons of 12 semiconductors and 13% off for the holes of nine, which were mostly too light."}, "notes": ["A carrier's mass is the harmonic mean over directions.", "The distance to the next band is the least at one k-point, among the states within 0.1 eV of the edge.", "Coordinates of k are in the reciprocal axes of the conventional cell.", "The remaining notes are on the crystal's structure and ground state.", "The gap in r²SCAN is typically 20 to 30% too narrow, by our tests."], "values": {"electron_mass_mₑ": 0.7, "electron_masses_by_direction_mₑ": {"along a": 0.48, "along b": 0.68, "along c": 1.4}, "electron_density_of_states_mass_mₑ": 1.1, "effective_density_of_conduction_states_at_300_K_per_cm3": 3e+19, "conduction_bottom_at": "near k = (0, 0, 0.5)", "distance_to_the_next_conduction_band_eV": 0.38, "hole_mass_mₑ": 2.7, "hole_masses_by_direction_mₑ": {"along b": 1.6, "along a": 2.3, "along c": 34}, "hole_density_of_states_mass_mₑ": 4.6, "effective_density_of_valence_states_at_300_K_per_cm3": 2.5e+20, "valence_top_at": "near k = (0, 0.52, 0)", "distance_to_the_next_valence_band_eV": 2.61}, "structure": {"cell": {"a": 4.17, "b": 4.248, "c": 14.714}, "sites": [["Cs", "4i", 0, 0, 0.3498], ["Mg", "2a", 0, 0, 0], ["H", "2d", 0.5, 0, 0.5], ["F", "2b", 0, 0.5, 0.5], ["F", "4i", 0, 0, 0.134]], "relaxed_in": "r²SCAN", "starting_structure": "a calculated one from the Alexandria database"}, "ground_state": {"method": "r²SCAN", "program": "dft", "energy_above_hull_meV_per_atom": 23, "magnetic_order": "none"}, "run_times": {"this_property": ["r²SCAN single point with band energies, 5 runs (7 atoms, 64 k-points): from 5 s (bands at 1 k-point) to 16 s (bands at 231 k-points) on 4 vCPUs (Intel Xeon), summing to 47 s.", "r²SCAN single point with band energies, 2 runs (7 atoms, 64 k-points, bands at 320 k-points): 10 to 14 s each on 16 vCPUs (Intel Xeon).", "BoltzTraP2, band interpolation and Boltzmann transport (7 atoms, 3 bands, 541 irreducible k-points): 20 s on 4 vCPUs (AMD EPYC).", "Together these used 11 vCPU-minutes."]}}